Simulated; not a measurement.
{"formula": "Li4TaNb3O12", "space_group": "R3", "property": "core-level shift in X-ray photoemission", "of": {"line": "Li 1s", "reference": "lithium, in space group 229"}, "method": {"name": "r²SCAN without spin–orbit coupling, with a core electron taken out of one atom in a supercell of 80 atoms, and the valence electrons relaxed (ΔSCF). Our own script subtracts the reference crystal's result", "program": "VASP 6.6.1, with our DFT code and pydefect 0.10.1 for a charged supercell's images", "known_error": "In our tests on 16 lines of oxides with a gap, 11 shifts were 0.4 to 1.5 eV above the measured ones, by 1.1 on average, and the others, which were Ti's and those of the narrow-gap Bi₂O₂Se, were up to 0.8 below them."}, "notes": ["The hole leaves the supercell charged. The screening part includes a correction of +0.45 eV for its periodic images, with the electrons' permittivity of 4.7 to 4.9 that our DFT code gives in r²SCAN.", "Counted from the valence band's top, as the known error's measurements of such crystals are too, a shift tells as much of that top as of the atom's charge. Counted from the Fermi level, as most spectra are, the line would lie higher by up to that top's real distance from the conduction band. The top is r²SCAN's, whose error differs between kinds of state, so a small shift between two crystals with unlike tops may be the functional's.", "The sites of Li are numbered as the structure lists them, and a value without a site is the mean over its atoms.", "A positive shift is a higher binding energy than the reference's. The initial-state part is from the level's depth in the ground state, and the screening part is positive where the hole is screened less well than in the reference. Satellites, vibrations and surfaces are left out.", "The level's depth is from the crystal's own cell, and the screening part from two runs of the supercell with the same settings, with the hole and without. There the hole's atom is a species of its own, and the others may have softer PAW files.", "The reference was calculated at its measured structure.", "The remaining notes are on the crystal's structure and ground state.", "In a wide-gap oxide of Ti, V, Nb, Ta, Mo or W, the gap in r²SCAN is typically 0 to 15% below the measured edge of absorption, by our tests."], "structure": {"cell": {"a": 5.137, "c": 27.725}, "sites": [["Li", "3a", 0, 0, 0], ["Li", "3a", 0, 0, 0.248], ["Li", "3a", 0, 0, 0.4984], ["Li", "3a", 0, 0, 0.7486], ["Ta", "3a", 0, 0, 0.3573], ["Nb", "3a", 0, 0, 0.1076], ["Nb", "3a", 0, 0, 0.6077], ["Nb", "3a", 0, 0, 0.8577], ["O", "9b", 0.0099, 0.3783, 0.4732], ["O", "9b", 0.0105, 0.6318, 0.723], ["O", "9b", 0.0101, 0.6316, 0.2232], ["O", "9b", 0.0108, 0.3799, 0.9732]], "relaxed_in": "r²SCAN", "starting_structure": "an ordered model of a disordered alloy, made by putting other elements into a structure from the Materials Project or the Crystallography Open Database and relaxing it with the learned potential PET-OMat"}, "values": {"binding_energy_from_the_valence_band_top_eV": 52.42, "binding_energy_shift_eV": -2.28, "initial_state_part_eV": -4.53, "screening_part_eV": 2.25, "binding_energy_from_the_valence_band_top_by_site_eV": {"Li1": 52.45, "Li2": 52.45, "Li3": 52.4, "Li4": 52.37}, "binding_energy_shift_by_site_eV": {"Li1": -2.25, "Li2": -2.25, "Li3": -2.3, "Li4": -2.34}, "initial_state_part_by_site_eV": {"Li1": -4.5, "Li2": -4.48, "Li3": -4.54, "Li4": -4.6}, "screening_part_by_site_eV": {"Li1": 2.25, "Li2": 2.24, "Li3": 2.24, "Li4": 2.26}, "counted_from": "the valence band's top", "reference_counted_from": "the Fermi level"}, "ground_state": {"method": "r²SCAN", "program": "our DFT code", "energy_above_hull_meV_per_atom": 1, "magnetic_order": "none"}, "run_times": {"this_property": ["Our DFT code, r²SCAN DFPT permittivity and Born charges with their ground state (20 atoms, 49 k-points, further k-points of its own for the field's response): 15 s on 16 vCPUs (AMD EPYC).", "pydefect, image-charge correction: 1 s on 4 vCPUs (Intel Xeon).", "Its runs, timed or not, include those on its reference."]}}